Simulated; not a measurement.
{"formula": "Cs3Ca2Br7", "space_group": "I4/mmm", "property": "effective masses", "method": {"name": "r²SCAN+rVV10 without spin–orbit coupling or phonons, as the bare bands' conductivity masses, averaged over each edge's carriers at 300 K", "program": "The DFT code and BoltzTraP2 26.3.1", "known_error": "We have no test on bands as narrow as its holes', whose masses depend strongly on the functional, and whose real carriers often hop as small polarons, while in our tests the electrons' masses of 12 semiconductors were 8% off HSE06's."}, "notes": ["A carrier's mass is the harmonic mean over directions.", "The distance to the next band is the least at one k-point, among the states within 0.1 eV of the edge.", "Coordinates of k are in the reciprocal axes of the conventional cell.", "The remaining notes are on the crystal's structure and ground state.", "The gap of a halide in r²SCAN+rVV10 is typically 25 to 35% too narrow, by our tests."], "values": {"electron_mass_mₑ": 0.4, "electron_masses_by_direction_mₑ": {"in the ab plane": 0.39, "along c": 0.45}, "electron_density_of_states_mass_mₑ": 0.39, "effective_density_of_conduction_states_at_300_K_per_cm3": 6.2e+18, "conduction_bottom_at": "Γ", "distance_to_the_next_conduction_band_eV": 0.11, "hole_mass_mₑ": 4.8, "hole_masses_by_direction_mₑ": {"in the ab plane": 3.9, "along c": 8.8}, "hole_density_of_states_mass_mₑ": 7.2, "effective_density_of_valence_states_at_300_K_per_cm3": 4.8e+20, "valence_top_at": "zone-boundary point k = (0.5, 0.5, 0)", "distance_to_the_next_valence_band_eV": 0.0}, "structure": {"cell": {"a": 5.637, "c": 29.047}, "sites": [["Cs", "2a", 0, 0, 0], ["Cs", "4e", 0, 0, 0.1814], ["Ca", "4e", 0, 0, 0.4012], ["Br", "2b", 0, 0, 0.5], ["Br", "4e", 0, 0, 0.3036], ["Br", "8g", 0, 0.5, 0.0946]], "relaxed_in": "r²SCAN+rVV10", "starting_structure": "a calculated one, made by putting other elements into a structure from the Materials Project or the Crystallography Open Database and relaxing it with the learned potential PET-OMat"}, "ground_state": {"method": "r²SCAN+rVV10", "program": "dft", "energy_above_hull_meV_per_atom": 3, "magnetic_order": "none"}, "run_times": {"this_property": ["r²SCAN+rVV10 single point with band energies, 3 runs (12 atoms, 25 k-points): from 9 s (bands at 1 k-point) to 27 s (bands at 21 k-points) on 4 vCPUs (Intel Xeon), summing to 54 s.", "r²SCAN+rVV10 single point with band energies, 4 runs (12 atoms, 25 k-points): from 9 s (bands at 147 k-points) to 29 s (bands at 320 k-points) on 16 vCPUs (Intel Xeon), summing to 80 s.", "BoltzTraP2, band interpolation and Boltzmann transport (12 atoms, 12 bands, 275 irreducible k-points): 8 s on 4 vCPUs (Intel Xeon).", "Together these used 25 vCPU-minutes."]}}